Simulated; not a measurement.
{"formula": "Pd8Au2Se", "space_group": "Imm2", "property": "orbital make-up of the electronic states", "method": {"name": "r²SCAN, with Löwdin's projections of the states", "program": "our DFT code", "known_error": "In our tests on 61 crystals, our DFT code and VASP agreed within 0.05 eV on a centre and 1 point on a share nine times in ten, but another choice of orbitals often changes a share by 10 to 60% of itself, and typically moves a centre by 0.1 eV, or by 0.3 for an early metal's d and 0.7 for a metal's p."}, "notes": ["Our DFT code projects the states on free atoms' orbitals, made orthogonal by Löwdin's method, and our own script averages over energy, so counts and shares are approximate.", "A shell's centre is the mean energy of the middle 80% of its filled states, over all its element's atoms, and its marks are the means around their 10% and 90% points. Its count includes its share of the bonds, so a formally empty shell has one too.", "Energies are from the Fermi level, and states are counted down to −12 eV, or −17 for Se 4p. A shell may have gaps between its marks, so its centre is a mean and needn't be a level. Weight in a distant band can pull a mark far out, and the centre too.", "Densities of states are of both spins, and are converged to about 5%, except beside narrow peaks and in dips. Those at the Fermi level are averaged over about 0.1 eV, so beside a steep edge they take in its tail.", "The rest of the states lies in shells that aren't named, such as most elements' outer s, or in no orbital, as between the atoms. Most metals' empty p shells aren't projected on, so their neighbours' counts and shares take in part of that weight.", "These states are calculated without spin–orbit coupling, which would split Au 5d and Se 4p."], "structure": {"cell": {"a": 5.68, "b": 13.319, "c": 4.702}, "sites": [["Pd", "4c", 0.2584, 0, 0], ["Pd", "4d", 0, 0.1853, 0.0295], ["Pd", "8e", 0.2435, 0.3648, 0.0339], ["Au", "4d", 0, 0.3159, 0.5322], ["Se", "2a", 0, 0, 0.41]], "relaxed_in": "r²SCAN", "starting_structure": "a calculated one from the Alexandria database"}, "values": {"filled_shells": {"Pd 4d": {"electrons_per_atom": 9.3, "centre_eV": -2.39, "lower_mark_eV": -4.7, "upper_mark_eV": -0.7}, "Au 5d": {"electrons_per_atom": 9.7, "centre_eV": -3.86, "lower_mark_eV": -5.1, "upper_mark_eV": -1.2}, "Se 4p": {"electrons_per_atom": 4.0, "centre_eV": -6.23, "lower_mark_eV": -7.1, "upper_mark_eV": -1.9}}, "states_at_the_fermi_level_per_eV_per_atom": 0.46, "mean_states_per_eV_per_atom_in_ranges_from_the_fermi_level": {"−1.5 to 0 eV": 1.61, "−0.3 to 0 eV": 0.63, "0 to 0.3 eV": 0.44, "0 to 1.5 eV": 0.37}, "shares_at_the_fermi_level_percent": {"Pd 4d": 64, "Se 4p": 10, "Au 5d": 8, "the rest": 19}, "states_at_the_fermi_level_per_eV_per_atom_of_its_element": {"Pd 4d": 0.4, "Au 5d": 0.2, "Se 4p": 0.49}}, "ground_state": {"method": "r²SCAN", "program": "our DFT code", "energy_above_hull_meV_per_atom": 42, "magnetic_order": "none"}, "notes_on_the_results": {"notes": ["Within 1.5 eV of the Fermi level the density of states, per eV and atom and averaged over about 0.1 eV, is highest (2.29) at −0.80 eV. Within 1.5 eV of the Fermi level it is lowest (0.19) at +1.10 eV."]}, "run_times": {"this_property": ["Our DFT code, r²SCAN single point with density of states (11 atoms, 8×8×8 k-mesh, 15×15×15 k-mesh for the density of states): 2.3 min on 16 vCPUs (Intel Xeon)."]}}